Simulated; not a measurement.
{"formula": "NaPbVF6", "space_group": "P-31c", "property": "orbital make-up of the electronic states", "method": {"name": "r²SCAN+U (U = 1 eV on V), with Löwdin's projections of the states", "program": "our DFT code", "known_error": "In our tests on eleven compounds of Cr to Ni, VASP's U, which acts on other orbitals than our DFT code's, gave the d states 1 to 9 points more of the valence edge, in one made the lowest empty state another band's, and moved the d states' centre up by up to 0.4 eV and the anion's p down by up to 0.6 in the five where those were compared, while another choice of orbitals often changes a share by 10 to 60% of itself."}, "notes": ["Our DFT code projects the states on free atoms' orbitals, made orthogonal by Löwdin's method, and our own script averages over energy, so counts and shares are approximate.", "A shell's centre is the mean energy of the middle 80% of its filled states, over all its element's atoms, and its marks are the means around their 10% and 90% points. Its count includes its share of the bonds, so a formally empty shell has one too.", "What a shell has below the lowest energy that is counted, as in the 2s bands of N, O and F, is left out, so its count can be short.", "Energies are from the valence-band top, and states are counted down to −12 eV, or −17 for Pb 6s. A shell may have gaps between its marks, so its centre is a mean and needn't be a level. Weight in a distant band can pull a mark far out, and the centre too.", "The U lowers the filled states of the shell that it acts on and raises the empty ones, so these figures depend on its size.", "The shares of the highest filled and the lowest empty state are means over any states that are degenerate with them. Those within 0.3 eV can differ, since a flatter band nearby can outweigh that state.", "The rest of the states lies in shells that aren't named, such as most elements' outer s, or in no orbital, as between the atoms. Most metals' empty p shells aren't projected on, so their neighbours' counts and shares take in part of that weight.", "These states are calculated without spin–orbit coupling, which would split Pb 6p.", "The remaining notes are on the crystal's structure and ground state.", "In our tests on five chlorides and bromides, the gap in r²SCAN with a U was up to 1.5 eV too narrow. We have tested no fluoride, whose gap may be several eV too narrow.", "r²SCAN+U can choose the wrong magnetic order, or give one to a crystal that really has none."], "caution": "The crystal's structure or ground state is in some doubt; see the notes after the results.", "values": {"filled_shells": {"Pb 6s": {"electrons_per_atom": 1.9, "centre_eV": -6.23, "lower_mark_eV": -8.3, "upper_mark_eV": -2.5}, "Pb 6p": {"electrons_per_atom": 0.6, "centre_eV": -5.49, "lower_mark_eV": -6.1, "upper_mark_eV": -4.0}, "V 3d": {"electrons_per_atom": 2.9, "centre_eV": -2.41, "lower_mark_eV": -5.9, "upper_mark_eV": -0.1}, "F 2p": {"electrons_per_atom": 5.6, "centre_eV": -4.72, "lower_mark_eV": -5.9, "upper_mark_eV": -3.6}}, "shares_within_0.3_eV_of_the_valence_band_top_percent": {"V 3d": 79, "F 2p": 18, "Pb 6p": 1, "the rest": 1}, "shares_within_0.3_eV_of_the_conduction_band_bottom_percent": {"V 3d": 88, "F 2p": 10, "Pb 6p": 1, "the rest": 1}, "shares_of_the_highest_filled_state_percent": {"V 3d": 73, "F 2p": 23, "Pb 6s": 2, "the rest": 1}, "shares_of_the_lowest_empty_state_percent": {"V 3d": 87, "F 2p": 9, "Pb 6p": 3, "the rest": 1}, "other_spins_edge_below_the_valence_band_top_eV": 2.11, "other_spins_edge_above_the_conduction_band_bottom_eV": 1.2, "top_and_bottom_have_opposite_spins": false}, "structure": {"cell": {"a": 5.587, "c": 10.096}, "sites": [["Na", "2c", "1/3", "2/3", 0.25], ["Pb", "2b", 0, 0, 0], ["V", "2d", "2/3", "1/3", 0.25], ["F", "12i", 0.0422, 0.3811, 0.6415]], "relaxed_in": "r²SCAN+U (U = 1 eV on V)", "starting_structure": "a calculated one from the Alexandria database"}, "ground_state": {"method": "r²SCAN+U", "program": "our DFT code", "energy_above_hull_meV_per_atom": 14, "magnetic_order": "ferromagnetic", "kind_of_order_is_decided_in_this_method": false}, "notes_on_the_results": {"notes": ["The remaining notes are on the crystal's structure and ground state.", "Another structure of this formula, one built by analogy with a form of NaSrVF₆, in space group P2_12_12_1, lies 12 meV per atom below the crystal.", "The magnetic order is undecided, since the lowest states are too close to rank with confidence.", "The gap depends on the order: in r²SCAN+U and on the same k-points, another state, with opposed spins and no net moment, has a gap that is 0.13 eV wider.", "The electrons with a U may settle in several states, and this is the lowest that a search found in this cell."]}, "run_times": {"this_property": ["Our DFT code, r²SCAN+U single point with density of states (18 atoms, 75 k-points, 864-point k-mesh for the density of states, spin-polarised): 45 s on 16 vCPUs (Intel Xeon)."]}}